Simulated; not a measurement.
{"material": "TiN(001) on Al-ended Ta₂AlC(0001) (211 MAX structure)", "family": "metal films on conducting carbides and nitrides", "design": {"metal": "TiN(001)", "substrate": "Ta2AlC(0001):Al"}, "interface": "TiN(001) on Al-ended Ta₂AlC(0001) (211 MAX structure)", "metal_structure": "rock salt", "model": "A clean film on a clean face, at 0 K. It is strained to a common cell with at least six of its atoms to a layer, and never to a smaller one or a multiple of that, even where the two lattices match, so it usually meets the face at many different sites. The work of adhesion is the work to part them, or twice the metal's surface energy if that is less. The contact angle follows from it by the Young–Dupré equation.", "method": "r²SCAN+rVV10 with PAW at 450 eV, in the DFT code. The learned potential PET-MAD searched for the face's reconstruction and the film's placing, and DFT relaxed the lowest that it found, with the ceramic's lower half held and the film's outer layers rigid. There is no dipole correction. Each material's crystal and surface energy, and an insulator's band edges, were calculated once beforehand, and aren't among this design's timed runs.", "check_against_measurements": {"summary": "The work of adhesion was compared with published wetting, mostly read at second hand (Samsonov 1980, Xiao 1996, Nicholas 1998, Frage 2002, and others). Nearly all is of liquid drops, whose works were divided by 0.78, the median ratio of the liquids' measured tensions to the calculated surface energies. Only six pairs on these crystals were scored, too few for a verdict. Changes between Ag, Cu, Co and Ni on TiN were 0.89 J/m² off, against 1.68 for predicting none. The one change of substrate was 2.7 J/m² off, against a single doubtful angle for Co on ZrN, so the least change is supported only for a change of metal. On TiN and TiC, Ag, Cu, Co and Sn came out 0.5 to 1.2 J/m² too high. Pairs that reacted in the laboratory or were disputed were left out, though some are allowed here, such as Co on TiC. The angle was not scored, and the height is unchecked. Those six are all on the rock salt structure. Two that were found later, Cu on Mo₂C and Ag on Ti₂SnC, were missed by 0.1 and 0.2 J/m². The second was calculated to wet fully, so its value is just twice silver's surface energy. The other structures are unchecked, as are films of Sb, Bi and compounds.", "properties": {"work of adhesion": {"bar": "missed, with an error in a change of 1.30 J/m² where at most 0.45 was allowed, on 4 independent changes where 8 were needed", "least_change_taken_as_resolved": "1.5 J/m²"}}}, "warnings": ["This face's ending names its highest atoms, or an ionic crystal's highest cation, which needn't make up its whole outer plane.", "The film is perfectly ordered, and none of its elements is let gather at a face. Its contact angle is only formal."], "work_of_adhesion_J_per_m2": 1.8, "work_to_part_J_per_m2": 1.8, "work_to_part_before_sides_relax_J_per_m2": 2.27, "work_to_part_by_PET_MAD_J_per_m2": 0.82, "given_back_as_sides_relax_J_per_m2": {"film": 0.32, "ceramic": 0.15}, "contact_angle_degrees": 89, "metal_surface_energy_J_per_m2": 1.78, "ceramic_surface_energy_mean_of_both_faces_J_per_m2": 2.78, "first_layer_above_highest_ceramic_atom_angstrom": 2.2, "first_layer_to_nearest_ceramic_atom": {"N–Al": {"least_angstrom": 2.0, "mean_angstrom": 2.61, "film_atoms": 11, "film_atoms_near_the_least": 4, "near_means_within_angstrom": 0.35}, "N–Ta": {"least_angstrom": 4.55, "mean_angstrom": 4.8, "film_atoms": 11, "film_atoms_near_the_least": 8, "near_means_within_angstrom": 0.35}, "N–C": {"least_angstrom": 5.69, "mean_angstrom": 6.02, "film_atoms": 11, "film_atoms_near_the_least": 7, "near_means_within_angstrom": 0.35}, "Ti–Al": {"least_angstrom": 2.71, "mean_angstrom": 2.83, "film_atoms": 11, "film_atoms_near_the_least": 11, "near_means_within_angstrom": 0.35}, "Ti–Ta": {"least_angstrom": 4.5, "mean_angstrom": 4.83, "film_atoms": 11, "film_atoms_near_the_least": 4, "near_means_within_angstrom": 0.35}, "Ti–C": {"least_angstrom": 5.93, "mean_angstrom": 6.07, "film_atoms": 11, "film_atoms_near_the_least": 11, "near_means_within_angstrom": 0.35}}, "in_the_top_angstrom_of_a_cell_of_the_bare_face": "1 Al", "area_angstrom2": 97.9, "film_principal_strains": [0.0271, -0.0296], "angle_as_laid_between_film_shortest_in_plane_bond_and_face_shortest_repeat_degrees": 3.2, "k_mesh": [3, 3, 1], "crystals": ["Ta₂AlC is indexed in P63/mmc, with a = 3.069 Å, c = 13.909 Å, as DFT relaxed it. It started from the Materials Project's entry mp-1025441, which PET-MAD relaxed first."], "structure_relaxed_by_PET_MAD": {"cell_angstrom": [[-4.603, 7.973, 0.0], [-7.672, -7.973, 0.0], [0.0, 0.0, 31.602]], "elements": ["Al", "Al", "Al", "Al", "Al", "Al", "Al", "Al", "Al", "Al", "Al", "Al", "Ta", "Ta", "Ta", "Ta", "Ta", "Ta", "Ta", "Ta", "Ta", "Ta", "Ta", "Ta", "C", "C", "C", "C", "C", "C", "C", "C", "C", "C", "C", "C", "Ta", "Ta", "Ta", "Ta", "Ta", "Ta", "Ta", "Ta", "Ta", "Ta", "Ta", "Ta", "Al", "Al", "Al", "Al", "Al", "Al", "Al", "Al", "Al", "Al", "Al", "Al", "Ta", "Ta", "Ta", "Ta", "Ta", "Ta", "Ta", "Ta", "Ta", "Ta", "Ta", "Ta", "C", "C", "C", "C", "C", "C", "C", "C", "C", "C", "C", "C", "Ta", "Ta", "Ta", "Ta", "Ta", "Ta", "Ta", "Ta", "Ta", "Ta", "Ta", "Ta", "Ti", "Ti", "Ti", "Ti", "Ti", "Ti", "Ti", "Ti", "Ti", "Ti", "Ti", "N", "N", "N", "N", "N", "N", "N", "N", "N", "N", "N", "Ti", "Ti", "Ti", "Ti", "Ti", "Ti", "Ti", "Ti", "Ti", "Ti", "Ti", "N", "N", "N", "N", "N", "N", "N", "N", "N", "N", "N", "Ti", "Ti", "Ti", "Ti", "Ti", "Ti", "Ti", "Ti", "Ti", "Ti", "Ti", "N", "N", "N", "N", "N", "N", "N", "N", "N", "N", "N", "Ti", "Ti", "Ti", "Ti", "Ti", "Ti", "Ti", "Ti", "Ti", "Ti", "Ti", "N", "N", "N", "N", "N", "N", "N", "N", "N", "N", "N"], "positions_angstrom": [[-9.332, -1.845, 17.149], [-6.979, 0.537, 17.526], [-6.074, 3.707, 17.177], [-7.83, -4.519, 17.025], [-6.344, -2.272, 17.556], [-4.176, 1.201, 17.543], [-3.063, 3.706, 17.042], [-10.814, 0.881, 17.096], [-4.562, -4.458, 17.144], [-3.211, -1.786, 17.493], [-1.406, 0.774, 17.123], [-4.638, 6.109, 17.148], [-7.647, -0.885, 15.064], [-6.116, 1.765, 15.067], [-4.605, 4.433, 14.891], [-6.15, -3.534, 14.993], [-4.613, -0.868, 15.125], [-3.064, 1.768, 14.979], [-9.218, -3.531, 14.882], [-9.196, 1.762, 15.016], [-7.667, 4.447, 15.006], [-1.545, -0.91, 14.965], [-7.694, -6.209, 14.905], [-10.746, -0.887, 14.937], [-9.185, -0.006, 13.748], [-7.656, 2.66, 13.778], [-6.15, 5.312, 13.691], [-7.658, -2.637, 13.722], [-6.13, 0.001, 13.785], [-4.611, 2.642, 13.72], [-3.071, 5.324, 13.657], [-6.112, -5.318, 13.744], [-4.606, -2.633, 13.777], [-3.096, -0.015, 13.753], [-1.541, 2.654, 13.675], [-0.014, -0.013, 13.692], [-9.184, -1.748, 12.445], [-7.66, 0.891, 12.502], [-6.157, 3.527, 12.459], [-7.646, -4.423, 12.446], [-6.124, -1.752, 12.494], [-4.62, 0.87, 12.488], [-3.08, 3.529, 12.425], [-10.725, 0.89, 12.459], [-4.592, -4.419, 12.488], [-3.098, -1.768, 12.472], [-1.559, 0.87, 12.444], [-4.615, 6.205, 12.424], [-7.672, -0.886, 10.207], [-6.137, 1.772, 10.207], [-4.603, 4.429, 10.207], [-6.137, -3.543, 10.207], [-4.603, -0.886, 10.207], [-3.069, 1.772, 10.207], [-9.206, -3.543, 10.207], [-9.206, 1.772, 10.207], [-7.672, 4.429, 10.207], [-1.534, -0.886, 10.207], [-7.672, -6.201, 10.207], [-10.74, -0.886, 10.207], [-9.204, -1.771, 7.965], [-7.67, 0.886, 7.965], [-6.136, 3.544, 7.965], [-7.67, -4.429, 7.965], [-6.136, -1.771, 7.965], [-4.601, 0.886, 7.965], [-3.067, 3.544, 7.965], [-10.738, 0.886, 7.965], [-4.601, -4.429, 7.965], [-3.067, -1.771, 7.965], [-1.532, 0.886, 7.965], [-4.601, 6.201, 7.965], [-9.204, 0.001, 6.7], [-7.67, 2.658, 6.7], [-6.135, 5.316, 6.7], [-7.67, -2.657, 6.7], [-6.135, 0.001, 6.7], [-4.601, 2.658, 6.7], [-10.738, -2.657, 6.7], [-6.135, -5.314, 6.7], [-4.601, -2.657, 6.7], [-3.067, 0.001, 6.7], [-9.204, -5.314, 6.7], [-12.273, 0.001, 6.7], [-7.669, -0.885, 5.5], [-6.135, 1.773, 5.5], [-4.6, 4.43, 5.5], [-6.135, -3.542, 5.5], [-4.6, -0.885, 5.5], [-3.066, 1.773, 5.5], [-9.203, -3.542, 5.5], [-9.203, 1.773, 5.5], [-7.669, 4.43, 5.5], [-1.532, -0.885, 5.5], [-7.669, -6.2, 5.5], [-10.738, -0.885, 5.5], [-11.645, 0.866, 19.792], [-6.829, 8.119, 19.742], [-6.209, 5.209, 19.728], [-9.208, 4.483, 19.754], [-12.182, 3.763, 19.819], [-15.088, 3.05, 19.79], [-9.767, 7.387, 19.649], [-12.764, 6.676, 19.71], [-11.012, -2.038, 19.733], [-10.389, 10.318, 19.715], [-8.776, 1.617, 19.754], [-12.76, -0.934, 19.796], [-7.993, 6.288, 19.565], [-7.504, 3.395, 19.805], [-10.462, 2.69, 19.823], [-13.353, 1.973, 19.817], [-8.612, 9.211, 19.614], [-10.979, 5.588, 19.618], [-13.905, 4.844, 19.845], [-4.529, 4.129, 19.86], [-11.586, 8.502, 19.548], [-9.874, -0.204, 19.789], [-9.856, -0.214, 21.881], [-12.802, -0.947, 21.883], [-4.578, 4.119, 21.893], [-7.495, 3.408, 21.87], [-10.42, 2.697, 21.894], [-13.368, 1.943, 21.901], [-8.055, 6.314, 21.8], [-10.968, 5.615, 21.822], [-13.906, 4.875, 21.897], [-8.631, 9.18, 21.816], [-11.537, 8.476, 21.785], [-11.608, 0.872, 21.869], [-6.874, 8.116, 21.845], [-6.311, 5.221, 21.842], [-9.236, 4.506, 21.851], [-12.164, 3.781, 21.879], [-15.102, 3.037, 21.869], [-9.795, 7.396, 21.8], [-12.716, 6.676, 21.837], [-11.049, -2.026, 21.857], [-10.356, 10.282, 21.837], [-8.677, 1.597, 21.828], [-11.61, 0.872, 23.989], [-6.867, 8.12, 23.989], [-6.309, 5.221, 23.989], [-9.238, 4.496, 23.989], [-12.168, 3.771, 23.989], [-15.097, 3.047, 23.989], [-9.796, 7.395, 23.989], [-12.726, 6.67, 23.989], [-11.052, -2.027, 23.989], [-10.354, 10.294, 23.989], [-8.68, 1.597, 23.989], [-12.795, -0.94, 23.989], [-8.053, 6.308, 23.989], [-7.495, 3.409, 23.989], [-10.424, 2.684, 23.989], [-13.353, 1.959, 23.989], [-8.611, 9.207, 23.989], [-10.982, 5.583, 23.989], [-13.911, 4.858, 23.989], [-4.566, 4.134, 23.989], [-11.54, 8.482, 23.989], [-9.866, -0.215, 23.989], [-9.866, -0.215, 26.102], [-12.795, -0.94, 26.102], [-4.566, 4.134, 26.102], [-7.495, 3.409, 26.102], [-10.424, 2.684, 26.102], [-13.353, 1.959, 26.102], [-8.053, 6.308, 26.102], [-10.982, 5.583, 26.102], [-13.911, 4.858, 26.102], [-8.611, 9.207, 26.102], [-11.54, 8.482, 26.102], [-11.61, 0.872, 26.102], [-6.867, 8.12, 26.102], [-6.309, 5.221, 26.102], [-9.238, 4.496, 26.102], [-12.168, 3.771, 26.102], [-15.097, 3.047, 26.102], [-9.796, 7.395, 26.102], [-12.726, 6.67, 26.102], [-11.052, -2.027, 26.102], [-10.354, 10.294, 26.102], [-8.68, 1.597, 26.102]]}, "structure_relaxed_by_DFT": {"cell_angstrom": [[-4.603, 7.973, 0.0], [-7.672, -7.973, 0.0], [0.0, 0.0, 31.602]], "elements": ["Al", "Al", "Al", "Al", "Al", "Al", "Al", "Al", "Al", "Al", "Al", "Al", "Ta", "Ta", "Ta", "Ta", "Ta", "Ta", "Ta", "Ta", "Ta", "Ta", "Ta", "Ta", "C", "C", "C", "C", "C", "C", "C", "C", "C", "C", "C", "C", "Ta", "Ta", "Ta", "Ta", "Ta", "Ta", "Ta", "Ta", "Ta", "Ta", "Ta", "Ta", "Al", "Al", "Al", "Al", "Al", "Al", "Al", "Al", "Al", "Al", "Al", "Al", "Ta", "Ta", "Ta", "Ta", "Ta", "Ta", "Ta", "Ta", "Ta", "Ta", "Ta", "Ta", "C", "C", "C", "C", "C", "C", "C", "C", "C", "C", "C", "C", "Ta", "Ta", "Ta", "Ta", "Ta", "Ta", "Ta", "Ta", "Ta", "Ta", "Ta", "Ta", "Ti", "Ti", "Ti", "Ti", "Ti", "Ti", "Ti", "Ti", "Ti", "Ti", "Ti", "N", "N", "N", "N", "N", "N", "N", "N", "N", "N", "N", "Ti", "Ti", "Ti", "Ti", "Ti", "Ti", "Ti", "Ti", "Ti", "Ti", "Ti", "N", "N", "N", "N", "N", "N", "N", "N", "N", "N", "N", "Ti", "Ti", "Ti", "Ti", "Ti", "Ti", "Ti", "Ti", "Ti", "Ti", "Ti", "N", "N", "N", "N", "N", "N", "N", "N", "N", "N", "N", "Ti", "Ti", "Ti", "Ti", "Ti", "Ti", "Ti", "Ti", "Ti", "Ti", "Ti", "N", "N", "N", "N", "N", "N", "N", "N", "N", "N", "N"], "positions_angstrom": [[-9.385, -1.858, 17.112], [-7.017, 0.544, 17.382], [-6.07, 3.766, 17.126], [-7.886, -4.501, 17.015], [-6.325, -2.317, 17.432], [-4.134, 1.193, 17.413], [-3.107, 3.751, 17.046], [-10.788, 0.897, 17.072], [-4.554, -4.462, 17.112], [-3.118, -1.815, 17.36], [-1.37, 0.807, 17.09], [-4.653, 6.152, 17.12], [-7.662, -0.895, 15.024], [-6.12, 1.783, 15.022], [-4.607, 4.44, 14.867], [-6.152, -3.542, 14.938], [-4.618, -0.864, 15.121], [-3.057, 1.779, 14.93], [-9.23, -3.519, 14.858], [-9.196, 1.766, 14.982], [-7.676, 4.448, 14.946], [-1.538, -0.899, 14.917], [-7.692, -6.195, 14.868], [-10.749, -0.872, 14.891], [-9.189, -0.002, 13.713], [-7.66, 2.656, 13.738], [-6.153, 5.318, 13.658], [-7.664, -2.638, 13.685], [-6.136, 0.002, 13.772], [-4.608, 2.644, 13.69], [-3.078, 5.331, 13.626], [-6.115, -5.318, 13.696], [-4.613, -2.626, 13.742], [-3.098, -0.009, 13.732], [-1.545, 2.663, 13.641], [-0.016, -0.005, 13.651], [-9.194, -1.756, 12.42], [-7.659, 0.887, 12.477], [-6.152, 3.531, 12.434], [-7.659, -4.423, 12.418], [-6.125, -1.751, 12.469], [-4.619, 0.869, 12.467], [-3.083, 3.532, 12.401], [-10.727, 0.889, 12.43], [-4.591, -4.424, 12.455], [-3.095, -1.764, 12.445], [-1.555, 0.875, 12.418], [-4.62, 6.2, 12.394], [-7.672, -0.886, 10.207], [-6.137, 1.772, 10.207], [-4.603, 4.429, 10.207], [-6.137, -3.543, 10.207], [-4.603, -0.886, 10.207], [-3.069, 1.772, 10.207], [-9.206, -3.543, 10.207], [-9.206, 1.772, 10.207], [-7.672, 4.429, 10.207], [-1.534, -0.886, 10.207], [-7.672, -6.201, 10.207], [-10.74, -0.886, 10.207], [-9.204, -1.771, 7.965], [-7.67, 0.886, 7.965], [-6.136, 3.544, 7.965], [-7.67, -4.429, 7.965], [-6.136, -1.771, 7.965], [-4.601, 0.886, 7.965], [-3.067, 3.544, 7.965], [-10.738, 0.886, 7.965], [-4.601, -4.429, 7.965], [-3.067, -1.771, 7.965], [-1.532, 0.886, 7.965], [-4.601, 6.201, 7.965], [-9.204, 0.001, 6.7], [-7.67, 2.658, 6.7], [-6.135, 5.316, 6.7], [-7.67, -2.657, 6.7], [-6.135, 0.001, 6.7], [-4.601, 2.658, 6.7], [-10.738, -2.657, 6.7], [-6.135, -5.314, 6.7], [-4.601, -2.657, 6.7], [-3.067, 0.001, 6.7], [-9.204, -5.314, 6.7], [-12.273, 0.001, 6.7], [-7.669, -0.885, 5.5], [-6.135, 1.773, 5.5], [-4.6, 4.43, 5.5], [-6.135, -3.542, 5.5], [-4.6, -0.885, 5.5], [-3.066, 1.773, 5.5], [-9.203, -3.542, 5.5], [-9.203, 1.773, 5.5], [-7.669, 4.43, 5.5], [-1.532, -0.885, 5.5], [-7.669, -6.2, 5.5], [-10.738, -0.885, 5.5], [-11.614, 0.841, 19.688], [-6.776, 8.157, 19.667], [-6.22, 5.214, 19.643], [-9.212, 4.443, 19.673], [-12.178, 3.713, 19.7], [-15.055, 3.075, 19.68], [-9.732, 7.372, 19.587], [-12.791, 6.621, 19.638], [-11.025, -2.063, 19.639], [-10.345, 10.368, 19.636], [-8.764, 1.618, 19.622], [-12.761, -0.938, 19.674], [-7.995, 6.284, 19.421], [-7.49, 3.391, 19.682], [-10.444, 2.686, 19.697], [-13.335, 1.96, 19.703], [-8.603, 9.195, 19.462], [-10.963, 5.59, 19.473], [-13.887, 4.825, 19.729], [-4.528, 4.126, 19.734], [-11.558, 8.488, 19.377], [-9.856, -0.218, 19.675], [-9.85, -0.221, 21.756], [-12.783, -0.96, 21.759], [-4.548, 4.118, 21.763], [-7.481, 3.405, 21.741], [-10.405, 2.685, 21.762], [-13.346, 1.941, 21.786], [-8.039, 6.308, 21.675], [-10.943, 5.612, 21.691], [-13.888, 4.861, 21.77], [-8.616, 9.167, 21.681], [-11.525, 8.471, 21.642], [-11.591, 0.862, 21.76], [-6.855, 8.115, 21.739], [-6.295, 5.213, 21.735], [-9.225, 4.492, 21.746], [-12.151, 3.771, 21.765], [-15.086, 3.035, 21.752], [-9.787, 7.392, 21.694], [-12.71, 6.662, 21.72], [-11.036, -2.038, 21.748], [-10.34, 10.287, 21.716], [-8.663, 1.587, 21.708], [-11.596, 0.866, 23.873], [-6.854, 8.114, 23.873], [-6.296, 5.214, 23.873], [-9.225, 4.49, 23.873], [-12.154, 3.765, 23.873], [-15.084, 3.04, 23.873], [-9.783, 7.389, 23.873], [-12.712, 6.664, 23.873], [-11.039, -2.033, 23.873], [-10.341, 10.288, 23.873], [-8.667, 1.59, 23.873], [-12.782, -0.946, 23.873], [-8.04, 6.302, 23.873], [-7.482, 3.402, 23.873], [-10.411, 2.678, 23.873], [-13.34, 1.953, 23.873], [-8.598, 9.201, 23.873], [-10.969, 5.577, 23.873], [-13.898, 4.852, 23.873], [-4.552, 4.127, 23.873], [-11.527, 8.476, 23.873], [-9.853, -0.222, 23.873], [-9.853, -0.222, 25.985], [-12.782, -0.946, 25.985], [-4.552, 4.127, 25.985], [-7.482, 3.402, 25.985], [-10.411, 2.678, 25.985], [-13.34, 1.953, 25.985], [-8.04, 6.302, 25.985], [-10.969, 5.577, 25.985], [-13.898, 4.852, 25.985], [-8.598, 9.201, 25.985], [-11.527, 8.476, 25.985], [-11.596, 0.866, 25.985], [-6.854, 8.114, 25.985], [-6.296, 5.214, 25.985], [-9.225, 4.49, 25.985], [-12.154, 3.765, 25.985], [-15.084, 3.04, 25.985], [-9.783, 7.389, 25.985], [-12.712, 6.664, 25.985], [-11.039, -2.033, 25.985], [-10.341, 10.288, 25.985], [-8.667, 1.59, 25.985]]}, "notes_on_the_results": {"warnings": ["The ceramic's top, from which the height is taken, is at its highest Al, and 0.25 Å above the bare face's. Of the atoms in its outer 1 Å, 4 of 12 Al have risen by 0.19 to 0.26 Å and 2 of 12 Al have sunk by 0.11 to 0.13 Å. The rest have kept their heights within 0.1 Å."]}, "run_times": ["search of a film's placings with PET-MAD (184 atoms): 80 s on 16 vCPUs (Intel Xeon).", "r²SCAN+rVV10 relaxation of a slab, 5 runs (88 to 184 atoms): 61 to 595 s each on 16 vCPUs (AMD EPYC, Intel Xeon)."]}